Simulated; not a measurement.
{"formula": "C4H5LiO6", "space_group": "P2_1", "property": "lattice thermal conductivity", "of": {"temperature_K": 600}, "method": {"name": "the phonons' Boltzmann equation with three-phonon, four-phonon and isotope scattering, and wave-like tunnelling between branches, on forces from r²SCAN+rVV10", "program": "The DFT code, phono3py 4.13 and FourPhonon 1.3, with our own scripts for the force constants", "known_error": "In our tests near 300 K, some in PBEsol, crystals that were too anharmonic for this method or had imaginary modes came out at 0.3 to 4 times the measured value."}, "notes": ["An element's sites are numbered in the order in which the structure lists them.", "Wavevectors q are in the reciprocal axes of the conventional cell.", "The remaining notes are on the crystal's structure and ground state.", "The gap in r²SCAN+rVV10 is typically 20 to 30% too narrow, by our tests."], "caution": "Some of these results are doubtful; see the notes after them.", "structure": {"cell": {"a": 5.027, "b": 8.22, "c": 7.407, "beta": 107.7}, "sites": [["Li", "2a", 0.0507, 0, 0.1601], ["H", "2a", 0.0974, 0.2969, 0.1384], ["H", "2a", 0.1414, 0.1765, 0.8701], ["H", "2a", 0.339, 0.7375, 0.6961], ["H", "2a", 0.3904, 0.3762, 0.6383], ["H", "2a", 0.4231, 0.031, 0.7412], ["C", "2a", 0.0151, 0.3651, 0.4764], ["C", "2a", 0.1737, 0.8143, 0.7177], ["C", "2a", 0.3021, 0.9704, 0.8224], ["C", "2a", 0.4992, 0.9221, 0.0161], ["O", "2a", 0.037, 0.7264, 0.8263], ["O", "2a", 0.0756, 0.065, 0.8373], ["O", "2a", 0.0852, 0.9346, 0.414], ["O", "2a", 0.2705, 0.3585, 0.9807], ["O", "2a", 0.2801, 0.3319, 0.5095], ["O", "2a", 0.4227, 0.9458, 0.1601]], "relaxed_in": "r²SCAN+rVV10", "starting_structure": "a measured one from the Crystallography Open Database"}, "values": {"conductivity_W_per_m_K": null}, "ground_state": {"method": "r²SCAN+rVV10", "program": "dft", "energy_above_hull_meV_per_atom": 132, "magnetic_order": "none"}, "notes_on_the_results": {"notes": ["The conductivity isn't settled, since the calculation gives its phonons a mean width of 28.6% of their frequencies, counting none as over 100%, which is too wide for the method, whose limit is 8%. That width may be the method's error, since the crystal has stiff bonds, with phonons up to 3460 cm⁻¹, and where such bonds swing, as in a molecular ion, this method can overstate four-phonon scattering. Without four-phonon scattering, whose calculated rates are unsure once they are so high, the mean width would be 5.1%. The fitted force constants give no imaginary phonon.", "The solution itself came to 1.82 W/(m K), as a mean over directions. That and the figures below may be far off, and count as no values. In our tests, crystals that were too anharmonic mostly came out at 0.4 to 0.9 times their measured conductivities, but CuI at 4 times. The force constants were fitted to the forces in 142 randomly displaced supercells, with Born charges found by perturbation theory with r²SCAN.", "By direction, the solution came to 2.17 W/(m K) along a, 1.50 along b and 2.02 along c, and its principal values are 1.50, 1.62 and 2.35. The lowest lies along b.", "The heat capacity is 3.05 MJ/(m³ K). In displacements as large as classical thermal motion's, the cubic forces are 18% of the harmonic ones. The strongest bonds set that figure, which says little of a loosely held atom. Over all the modes, most of which carry little heat, the phonons' widths are on average 28.6% of their frequencies, and would be 5.1% without four-phonon scattering. Four-phonon collisions make 60% of the scattering of those that carry the heat.", "Half of the heat is carried by phonons below 102 cm⁻¹, and nine tenths below 410, in a spectrum that reaches 3460 and whose widest gap runs from 1761 to 2840. Half is carried by free paths of over 0.38 nm, in modes that hold 2.7% of the heat capacity. Half is carried by phonons that are faster than 1.9 km/s, and half by those that live longer than 0.23 ps. These medians follow whichever modes still carry the heat, so more scattering can raise them.", "By frequency, in steps of 100 cm⁻¹ from zero, the shares of the heat are 50, 14, 18, 7, 3, 1, 1 and 2%, with 4% above 800. By branch, counted from the lowest at each wavevector, the first 6 carry 18, 11, 12, 5, 2 and 1%, and the other 90 together 51%.", "These are the 8 modes with the largest shares of the heat on this mesh of 175 wavevectors, each with its number of equivalent wavevectors, its frequency, speed and lifetime, and their joint share: branch 1 at q = (1/7, 0, −1/5), ×2, 24 cm⁻¹, 3.9 km/s, 1.1 ps, 4.2%; branch 3 at q = (1/7, 0, 0), ×2, 51 cm⁻¹, 5.8 km/s, 0.44 ps, 3.6%; branch 2 at q = (1/7, 0, 0), ×2, 39 cm⁻¹, 4.3 km/s, 0.60 ps, 2.7%; branch 4 at q = (1/7, 2/5, 0), ×4, 64 cm⁻¹, 3.8 km/s, 0.50 ps, 1.9%; branch 3 at q = (0, 1/5, 0), ×2, 32 cm⁻¹, 2.8 km/s, 1.1 ps, 1.7%; branch 1 at q = (1/7, 1/5, −1/5), ×4, 31 cm⁻¹, 3.4 km/s, 0.36 ps, 1.6%; branch 1 at q = (0, 1/5, 1/5), ×4, 29 cm⁻¹, 2.4 km/s, 0.72 ps, 1.6%; branch 3 at q = (1/7, 1/5, 0), ×4, 55 cm⁻¹, 4.4 km/s, 0.19 ps, 1.4%. The modes nearest Γ also stand for the longer waves that the mesh misses, so their shares, and those of the lowest frequencies, depend on the mesh. The four-phonon rates are sampled at random, so the lifetime and share of a mode that is scattered mostly that way can be far off.", "It would be 28% higher without four-phonon scattering, the same with one isotope of each element, and the same by relaxation times, which treat every collision as resisting the flow. Tunnelling between modes gives 93% of it, or 1.7 W/(m K), which is left out of the shares of the heat above. In grains of 100 nm, whose walls scatter every phonon, it is 1.82 W/(m K), or 100% as much. That includes 1.7 W/(m K) of tunnelling, which was calculated again with the walls' scattering added to the modes' widths. Of the heat in those grains, tunnelling aside, half is carried below 109 cm⁻¹ and nine tenths below 411, and the lowest three branches carry 41%. With tunnelling, the conductivity within such a grain is 2.17 W/(m K) along a, 1.49 along b and 2.01 along c. Tunnelling isn't calculated again for the mean values without four-phonon scattering and with one isotope of each element, but is held at 1.7 W/(m K).", "By the fitted force constants, the lowest optical mode at Γ is 49 cm⁻¹, with 64% of its kinetic energy on O (16% on O3 and 13% on O5) and 30% on C (10% on C1); and the lowest mode of the waves that double the cell, at q = (0, 1/2, 0), is 32 cm⁻¹, with 64% of its kinetic energy on O (14% on O3 and 12% on O6) and 29% on C. Under 40 cm⁻¹ the fit can be off by tens of cm⁻¹, and can hide a weak instability. A mode can be low because its atoms are heavy, so these shares needn't show which atom is held most loosely.", "At 600 K its phonons are strongly damped. Heat then also shifts their frequencies, which is left out, and can change the value by a third or more. The widths and the four-phonon share may be too high, and the conductivity too low, since the crystal has stiff bonds, with phonons up to 3460 cm⁻¹, and where such bonds swing, as in a molecular ion, this method can overstate four-phonon scattering. Hydrogen's zero-point motion is large, and its effect on the force constants is left out. In our test, r²SCAN gave LiH 1.5 times its measured conductivity, and NaH 3 times a pressed pellet's.", "In its harmonic spectrum, by frozen waves, a mode at Γ or on the zone's boundary is too soft, beside the calculation's noise, to be sure of its frequency or that it's real."]}, "run_times": {"this_property": ["Drawing of randomly displaced supercells: 8 s on 4 vCPUs (AMD EPYC).", "r²SCAN+rVV10 single point, 146 runs: from 5 s (96 atoms, 2×2×2 k-mesh) to 23 s (160 atoms, 6 k-points) on 16 vCPUs (AMD EPYC), summing to 24 min.", "r²SCAN DFPT permittivity and Born charges with their ground state (32 atoms, 36 k-points, further k-points of its own for the field's response): 17 s on 16 vCPUs (AMD EPYC).", "phono3py and FourPhonon, phonon Boltzmann transport with three-phonon scattering and randomly sampled four-phonon processes, after a fit of force constants to given forces (32 atoms, 175 three-phonon q-points): 24 min on 32 vCPUs (AMD EPYC).", "Together these used 19 vCPU-hours."]}}